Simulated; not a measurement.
{"formula": "Ni6CuZn2", "space_group": "C2/m", "property": "electric field gradients and quadrupole couplings", "method": {"name": "r²SCAN", "program": "our DFT code", "known_error": "In our tests on 74 crystals, none a known magnet or with a U, 83 quadrupole couplings lay typically 10% from the measured ones, but small ones can be far off, and in four salts with nearly degenerate d orbitals Fe's Mössbauer splittings were mostly 1.6 to 3 times too large."}, "notes": ["The gradients are for atoms at rest. Vzz is the tensor's principal value of largest size. A coupling is the size of eQVzz/h, for the isotope's tabulated quadrupole moment Q (Stone, IAEA, INDC(NDS)-0833, 2021). A site's number counts its element's sites in the structure's order.", "The gradients are those of the magnetic state, whose order, uneven filling of the orbitals or slight distortion can give a site a gradient or an asymmetry that the structure's symmetry forbids. Where it makes a site's atoms differ, the largest is given. An NQR line leaves out the hyperfine field of that order, which would split it.", "The remaining notes are on the crystal's structure and ground state.", "r²SCAN can give a metal moments that are too large, or that the real one lacks, and can choose the wrong order."], "caution": "Some of these results are doubtful; see the notes after them.", "structure": {"cell": {"a": 7.813, "b": 3.564, "c": 7.468, "beta": 107.31}, "sites": [["Ni", "4i", 0.0029, 0, 0.3389], ["Ni", "4i", 0.3352, 0, 0.1141], ["Ni", "4i", 0.3378, 0, 0.4466], ["Cu", "2a", 0, 0, 0], ["Zn", "4i", 0.3301, 0, 0.777]], "relaxed_in": "r²SCAN", "starting_structure": "a calculated one from the Alexandria database"}, "values": {"sites": {"Ni1": {"Vzz_1e21_V_per_m2": -1.01, "asymmetry": 0.05, "isotope": "61Ni", "quadrupole_coupling_size_MHz": 3.94, "highest_NQR_line_MHz": 1.97}, "Ni2": {"Vzz_1e21_V_per_m2": -0.38, "asymmetry": 0.65, "isotope": "61Ni", "quadrupole_coupling_size_MHz": 1.49, "highest_NQR_line_MHz": 0.798}, "Ni3": {"Vzz_1e21_V_per_m2": -1.59, "asymmetry": 0.39, "isotope": "61Ni", "quadrupole_coupling_size_MHz": 6.23, "highest_NQR_line_MHz": 3.19}, "Cu": {"Vzz_1e21_V_per_m2": -1.89, "asymmetry": 0.45, "Vzz_axis": "at 46° to its shortest bond (to Ni)", "isotope": "63Cu", "quadrupole_coupling_size_MHz": 10.1, "highest_NQR_line_MHz": 5.2}, "Zn": {"Vzz_1e21_V_per_m2": -0.78, "asymmetry": 0.05, "isotope": "67Zn", "quadrupole_coupling_size_MHz": 2.3, "highest_NQR_line_MHz": 0.689}}}, "ground_state": {"method": "r²SCAN", "program": "our DFT code", "energy_above_hull_meV_per_atom": 28, "magnetic_order": "ferromagnetic", "kind_of_order_is_decided_in_this_method": false}, "notes_on_the_results": {"notes": ["By Löwdin's projections, Cu's d orbitals hold 9.77 electrons, and dxy + dx²−y² − (dxz + dyz)/2 − dz² is 0.00, with z along the axis of Vzz. These counts move charge from anions to cations, so they compare only between sites with like neighbours, and to about 0.03 electron. A positive imbalance makes Vzz more positive, but uneven p orbitals, which aren't counted, often outweigh it.", "The gradient at Ni1, Ni2 and Ni3 is less sure than the known error says. In our repeats of gradients over 0.3 × 10²¹ V/m² that passed our other checks, our DFT code's and VASP's sizes differed by over a quarter at 17 of 48 sites of Ni and 12 of 44 of Ir, against 4% of all others.", "At Ni1, Ni2, Ni3 and Zn, a coarser mesh of k-points may change the gradient by up to a quarter, or by 0.04 × 10²¹ V/m² where it is small.", "The remaining notes are on the crystal's structure and ground state.", "The magnetic order is undecided, since the lowest states are too close to rank with confidence."]}, "run_times": {"this_property": ["Our DFT code, r²SCAN single point with electric field gradients, 2 runs (9 atoms, spin-polarised): 2.5 min (1,944 k-points) and 5.6 min (4,608 k-points) on 16 vCPUs (AMD EPYC).", "Our DFT code, r²SCAN single point (9 atoms, 1,152 k-points, spin-polarised): 99 s on 16 vCPUs (AMD EPYC).", "Together these used 2.6 vCPU-hours."]}}